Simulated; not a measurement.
{"formula": "PbZrO3", "space_group": "Amm2", "property": "large polarons", "method": {"name": "r²SCAN, by Fröhlich's model and Feynman's solution of it, from the band masses, the Born charges and the vibrations at Γ", "program": "dft", "known_error": "In our tests on six simple semiconductors and halides, the electrons' coupling lay within 20% of the value that follows from measurements in five (listed by Devreese, arXiv:cond-mat/0004497) and was half of it in CuCl (whose measured phonon we took from memory), and holes, edges of d or f bands and compounds of Pb, Bi or Po weren't tested."}, "notes": ["The values leave out spin–orbit coupling.", "The remaining notes are on the crystal's structure and ground state.", "A real form can lie above another if it is made at high pressure or temperature. DFT can also misrank two forms, as r²SCAN puts rutile above anatase, and hcp Co above bcc.", "The gap in r²SCAN is typically 20 to 30% too narrow, by our tests.", "With spin–orbit coupling a gap in r²SCAN is usually too narrow, so it needn't be nearer the real one than the gap without."], "caution": "Some of these results are doubtful; see the notes after them.", "values": {"electron_frohlich_coupling": null, "electron_polaron_binding_meV": null, "electron_polaron_mass_m_e": null, "hole_frohlich_coupling": null, "hole_polaron_binding_meV": null, "hole_polaron_mass_m_e": null, "mean_longitudinal_polar_phonon_meV": null}, "structure": {"cell": {"a": 4.134, "b": 5.894, "c": 6.024}, "sites": [["Pb", "2a", 0, 0, 0], ["Zr", "2b", 0.5, 0, 0.4408], ["O", "2a", 0, 0, 0.3889], ["O", "4e", 0.5, 0.2342, 0.1517]], "relaxed_in": "r²SCAN", "starting_structure": "a calculated one from the Materials Project"}, "ground_state": {"method": "r²SCAN", "program": "dft", "energy_above_hull_meV_per_atom": 41, "magnetic_order": "none"}, "notes_on_the_results": {"notes": ["A vibration at Γ is imaginary, at 79i cm⁻¹, so the crystal would distort. That vibration's kinetic energy is 53% O, 34% Pb and 13% Zr. The model can't be solved with that vibration. ε∞, which doesn't depend on the vibrations, is 5.49.", "The remaining notes are on the crystal's structure and ground state.", "Another structure of this formula, a measured one (COD 2003071) in space group Pbam, lies 7 meV per atom below the crystal."]}, "run_times": {"this_property": ["r²SCAN DFPT Γ-point phonons, permittivity and Born charges with their ground state (5 atoms, 128 k-points, 128-point k-mesh for the field's response in a reduced basis): 2.6 min on 4 vCPUs (Intel Xeon).", "r²SCAN single point with band energies, 2 runs (5 atoms, 128 k-points): 7 s (bands at 56 k-points) and 8 s (bands at 105 k-points) on 4 vCPUs (Intel Xeon).", "Together these used 11 vCPU-minutes."]}}